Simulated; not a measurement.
{"fragment": "MoCp(CO)2", "formula": "MoC7H5O2", "abbreviations": {"Cp": "cyclopentadienyl, C5H5"}, "face": "Mo(321)", "about": "Part of a network of reactions for the thermal atomic layer deposition of Mo on itself. The slab was cut from the crystal at rev-vdW-DF2's lattice (a = 3.149 Å), and is 8.2 Å thick, with its lowest 45% of atoms held. It has narrow (110) terraces, between close-packed steps. In rev-vdW-DF2's tests of this slab with Cl, CO and an adatom, a finer k-mesh than the energies' moved an energy of adsorption by up to 0.02 eV (0.9%), a wider cell (where the site was the same) by 0.010 eV (0.5%), and more held layers by 0.007 eV (0.4%), where the percentages are of those energies' mean size.", "method": "Plane-wave PAW DFT. rev-vdW-DF2 made the structures and vibrations, from starts that learned potentials proposed, and r²SCAN+rVV10, optB88-vdW and RPBE are single points on those structures. optB88-vdW is close kin to rev-vdW-DF2, so their agreement shows little, and RPBE has no dispersion, so it binds large fragments too weakly. A star marks what is adsorbed. Each fragment is alone in its cell on a clean face, where a film that grows is crowded and rough. Energies are electronic, with no zero-point energy unless they say so. The slab is Mo99, with its lowest 45 atoms held, in a cell of 1.67 nm² by 25 Å, with a dipole correction. Its k-mesh is 2×2 shifted for structures and 2×2 shifted for energies, which are extrapolated from a Gaussian smearing of 0.2 eV. Each energy had a search for lower electronic states. rev-vdW-DF2's also tested for a magnet, and the other methods have spin only where it found one. Free molecules and solids were relaxed in rev-vdW-DF2 too, in cells and meshes of their own, and each method has one cutoff for them and the slab. Atoms count as bonded within 1.22 times the sum of their covalent radii plus 0.1 Å, and hollows of different stacking aren't told apart. Wavenumbers are with the slab held still, so by the reduced mass the stretch of a bond to one of its atoms is too low, by up to about half where that atom is much the lighter.", "search": "The learned potential PET-MAD relaxed 112 starts, which were made by docking it at random sites. It then tried 96 changes to the lowest. Another learned potential relaxed 144 more starts. DFT relaxed 4 of the proposed structures.", "known_errors": ["Against 9 binding energies of H, O and small molecules on Ru, Rh and Ir, derived from measurements, the mean absolute error was 0.33 eV (29% of the mean size) in rev-vdW-DF2, 0.49 (43%) in r²SCAN+rVV10, 0.33 (29%) in optB88-vdW and 0.29 (25%) in RPBE. In rev-vdW-DF2, all of them were too strong. RPBE's error is mostly that of NH₃ and two alkanes, which it binds too weakly or not at all. In rev-vdW-DF2, 7 differences between them of over 0.2 eV (0.61 on average) were 25% off, and 100% had the right sign. So rev-vdW-DF2 missed our pass mark (0.2 eV and 25%, with differences under 50% off and 85% right in sign). Trends between faces are barely tested. No measured case had a halogen, a precursor or a large ligand, or was on Mo or a compound.", "In all 26 whole reactions that were checked against tabulated enthalpies (of metal halides, carbonyls and RuO₄), all four methods put the way from the gaseous precursor to the film too far uphill, by a mean 1.6 to 1.9 eV a molecule (47% to 57% of the mean size). Their spread doesn't show this error, and how it's shared among the steps is unknown.", "A random 75 early fragments were searched again, about three times as hard and from another seed. In rev-vdW-DF2 that found a state over 0.1 eV lower (3% of a mean formation energy) in 6 of them, by at most 0.8 eV. The larger ones among them had had about 50 to 65 starts on PET-MAD, where later ones have 112."], "first_starts_that_became_something_else_on_PET-MAD": {"MoCp(CO)* + CO*": 9, "Mo(cyclo[CCHCHCHCH])(CO)2* + H*": 2, "MoH(cyclo[CCHCHCHCH])(CO)2*": 2, "Mo(cyclo[CCHCHCHCH])(CO)* + CO* + H*": 1, "others": 3}, "formation_energy_eV": {"reaction": "Mo(solid) + 7 CH4(g) + 2 H2O(g) → MoCp(CO)2* + 13.5 H2(g)", "rev-vdW-DF2": 4.69, "r²SCAN+rVV10": 5.4, "optB88-vdW": 4.72, "RPBE": 7.62, "range": "2.93 eV, 52% of their mean size (0.71 eV without RPBE)", "signs": "agree"}, "in_rev-vdW-DF2": {"bonded": "Mo to 6 Mo; C to 1 Mo; C to 3 Mo; O to 2 Mo (×2); C to 4 Mo", "bonds_to_the_slab_Å": {"Mo1–Mo(s)": [2.79, 2.83, 2.88, 3.02, 3.14, 3.29], "C6–Mo(s)": [2.67], "C12–Mo(s)": [2.12, 2.19, 2.29], "O13–Mo(s)": [2.12, 2.32], "C14–Mo(s)": [2.21, 2.25, 2.4, 2.42], "O15–Mo(s)": [2.17, 2.2]}, "own_bonds_Å": {"Mo1–C2": 2.33, "Mo1–C4": 2.33, "C2–C4": 1.42, "Mo1–C6": 2.31, "C4–C6": 1.44, "Mo1–C8": 2.35, "C6–C8": 1.44, "Mo1–C10": 2.34, "C2–C10": 1.43, "C8–C10": 1.42, "Mo1–C12": 2.17, "C12–O13": 1.39, "Mo1–C14": 2.1, "C14–O15": 1.4}, "bader_charge_e": -2.29, "bader_charges_e": {"Mo1": 0.93, "C2": -0.12, "C4": -0.12, "C6": -0.23, "C8": -0.12, "C10": -0.1, "C12": -0.32, "O13": -1.07, "C14": -0.39, "O15": -1.07}, "work_function_eV": {"clean": 4.46, "with_it": 4.11}, "d_band_centre_of_the_bonded_atoms_when_clean_eV": -0.18, "largest_move_of_a_slab_atom_Å": 0.27, "wavenumbers_cm-1": "57 71 82 117 139 150 216 227 276 317 330 335 343 361 391 433 447 466 521 578 582 784 789 790 813 839 884 889 897 939 950 987 1029 1047 1089 1220 1315 1345 1391 1398 2827 3116 3139 3148 3156", "poses_and_their_eV_above_it_on_the_structures_mesh": [["Mo to 6 Mo; C to 1 Mo; C to 3 Mo; O to 2 Mo (×2); C to 4 Mo", 0.0], ["Mo to 6 Mo; C to 1 Mo; C to 4 Mo; O to 3 Mo; C to 3 Mo; O to 1 Mo", 0.03], ["Mo to 6 Mo; C to 3 Mo; O to 2 Mo; C to 4 Mo; O to 3 Mo", 0.1], ["Mo to 6 Mo; C to 1 Mo (×3); C to 3 Mo; C to 2 Mo (×2); O to 1 Mo; C to 4 Mo; O to 3 Mo", 0.16]], "structure_Å": "Mo1 0.00 0.00 1.07; C2 -0.50 -0.32 3.33; H3 -1.52 -0.44 3.66; C4 0.38 -1.36 2.92; H5 0.15 -2.43 2.93; C6 1.63 -0.77 2.51; H7 2.58 -1.33 2.37; C8 1.53 0.64 2.74; H9 2.31 1.38 2.53; C10 0.22 0.92 3.22; H11 -0.19 1.90 3.44; C12 -1.32 1.70 0.82; O13 -2.30 2.40 1.51; C14 -1.50 -1.30 0.38; O15 -1.89 -2.49 1.00; Mo(s) -0.15 -0.90 -1.57; Mo(s) 2.16 0.52 -1.36; Mo(s) -2.23 0.49 -0.67; Mo(s) 0.18 2.20 -0.70; Mo(s) -0.02 -2.96 0.02; Mo(s) 2.38 -1.57 0.07; Mo(s) -1.73 3.82 0.05; Mo(s) -4.14 2.32 0.10; Mo(s) -2.58 -2.26 -1.56; Mo(s) -2.47 -4.38 0.03"}, "run_times": ["a search for a fragment's poses with the learned potential PET-MAD (114 atoms): 880 s on 16 vCPUs (AMD EPYC).", "relaxations with a learned potential, and not DFT (114 atoms): 40 s on one shared H100.", "rev-vdW-DF2 relaxation of a slab, 5 runs (99 to 114 atoms): 82 to 815 s each on 16 vCPUs (AMD EPYC, Intel Xeon).", "rev-vdW-DF2 single point on a slab, with a search for lower electronic states, 4 runs (99 to 114 atoms): 57 to 800 s each on 16 vCPUs (AMD EPYC).", "r²SCAN+rVV10 single point on a slab, with a search for lower electronic states, 2 runs (99 to 114 atoms): 197 to 778 s each on 16 vCPUs (AMD EPYC, Intel Xeon).", "optB88-vdW single point on a slab, with a search for lower electronic states, 2 runs (99 to 114 atoms): 75 to 90 s each on 16 vCPUs (AMD EPYC).", "RPBE single point on a slab, with a search for lower electronic states, 2 runs (99 to 114 atoms): 51 to 98 s each on 16 vCPUs (AMD EPYC, Intel Xeon).", "rev-vdW-DF2 force constants of an adsorbate by finite differences in the DFT code, 3 runs (114 atoms): 865 to 1,500 s each on 16 vCPUs (AMD EPYC)."]}